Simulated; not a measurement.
{"step": "SiH2I2* → SiHI2* + H*", "face": "Mo(321)", "about": "Part of a network of reactions for the thermal atomic layer deposition of Mo on itself. The slab was cut from the crystal at rev-vdW-DF2's lattice (a = 3.149 Å), and is 8.2 Å thick, with its lowest 45% of atoms held. It has narrow (110) terraces, between close-packed steps. In rev-vdW-DF2's tests of this slab with Cl, CO and an adatom, a finer k-mesh than the energies' moved an energy of adsorption by up to 0.02 eV (0.9%), a wider cell (where the site was the same) by 0.010 eV (0.5%), and more held layers by 0.007 eV (0.4%), where the percentages are of those energies' mean size.", "method": "Plane-wave PAW DFT in our DFT code. rev-vdW-DF2 made the structures and vibrations, from starts that learned potentials proposed, and r²SCAN+rVV10, optB88-vdW and RPBE are single points on those structures. optB88-vdW is close kin to rev-vdW-DF2, so their agreement shows little, and RPBE has no dispersion, so it binds large fragments too weakly. A star marks what is adsorbed. Each fragment is alone in its cell on a clean face, where a film that grows is crowded and rough. Energies are electronic, with no zero-point energy unless they say so. The slab is Mo66, with its lowest 30 atoms held, in a cell of 1.11 nm² by 27.5 Å, with a dipole correction. Its k-mesh is 2×2 shifted for structures and 3×3 for energies, which are extrapolated from a Gaussian smearing of 0.2 eV. Each energy had a search for lower electronic states. rev-vdW-DF2's also tested for a magnet, and the other methods have spin only where it found one. Wavenumbers are with the slab held still, so by the reduced mass the stretch of a bond to one of its atoms is too low, by up to about half where that atom is much the lighter. Reactants and products are each at their lowest found, and apart, from runs that aren't among those timed here. For a metal complex that any cycle doses, a whole silane, H2, O2, O3 and N2O, that is only among the forms in which it lands from the gas. Free molecules and solids were relaxed in rev-vdW-DF2 too, in cells and meshes of their own, and each method has one cutoff for them and the slab. Atoms count as bonded within 1.22 times the sum of their covalent radii plus 0.1 Å, and hollows of different stacking aren't told apart.", "search": "The learned potential PET-MAD began 36 scans and 80 guesses with the bonds half made, and refined the lowest, which it also tried at 24 other places. Another learned potential climbed from 32 copies of the lowest tops. DFT tried 3 of the lowest paths, and a lower one may exist. Moves between sites and conformers are taken to be faster than the step. One calculator jumped between all these structures, which is the likely cause of any warning on its trajectory's energy.", "known_errors": ["Against 15 barriers of small molecules on Ru, Rh, Ir and NiAl, derived from measurements (three are those of functionals that match molecular beams, one of them RPBE), the mean absolute error was 0.41 eV (46% of the mean size) in rev-vdW-DF2, 0.50 (55%) in r²SCAN+rVV10, 0.35 (39%) in optB88-vdW and 0.16 (18%) in RPBE. On average rev-vdW-DF2 put the 7 from the gas 0.56 eV (77%) too low, the 5 splittings on the surface 0.29 eV (31%) too low and the 3 recombinations 0.28 eV (22%) too high. In rev-vdW-DF2, 29 differences between them of over 0.2 eV (0.87 on average) were 58% off, and 86% had the right sign. So rev-vdW-DF2 missed our pass mark (0.2 eV and 25%, with differences under 50% off and 85% right in sign). RPBE met it. Trends between faces are barely tested. No measured case had a halogen, a precursor or a large ligand, or was on Mo or a silicide.", "A random 162 steps were searched again on PET-MAD alone, about three times as hard and from another seed. In rev-vdW-DF2 its top was over 0.1 eV lower (about 14% of a typical barrier) in 24, and that much higher in 11. Only 10 of the lower ones were converged saddles that lead to the products, and those were at most 0.5 eV lower.", "As a test of the program alone, VASP made r²SCAN+rVV10 single points on the same structures for 1099 steps of smaller fragments without spin. Its barriers differed from our DFT code's by a mean 0.004 eV (0.6% of their mean size), and by at most 0.03."], "outcome": "On the lowest proposed path DFT couldn't converge this step's saddle, so the barrier is only an estimate, which may be too high or too low. The top is no stationary point: DFT relaxed it with its reacting coordinates held where PET-MAD's path was highest, and with springs on any other bond within the adsorbate that was about to part. Its distances from the slab were held too, as a first relaxation slid away from that point or was otherwise unsound. ", "in_rev-vdW-DF2": {"apart": {"H*": "H to 2 Mo"}, "at_the_top": {"bonds_to_the_slab_Å": {"I1–Mo(s)": [3.29], "I5–Mo(s)": [2.85, 2.91]}, "own_bonds_Å": {"I1–Si2": 2.54, "Si2–H3": 1.48, "Si2–H4": 1.5, "Si2–I5": 2.64}, "bader_charge_e": -0.24, "bader_charges_e": {"I1": -0.39, "Si2": 1.78, "H3": -0.63, "H4": -0.63, "I5": -0.37}, "work_function_eV": {"clean": 4.45, "with_it": 3.92}, "d_band_centre_of_the_bonded_atoms_when_clean_eV": -0.17, "largest_move_of_a_slab_atom_Å": 0.08, "wavenumbers_cm-1": "56i 35i 10 30 53 59 95 190 259 284 521 610 856 2121 2192", "structure_Å": "I1 0.00 0.00 2.50; Si2 -0.84 -2.04 3.76; H3 -1.61 -1.63 4.96; H4 0.34 -2.86 4.19; I5 -2.39 -3.78 2.53; Mo(s) -0.20 0.52 -0.74; Mo(s) -3.17 -2.64 0.04; Mo(s) -1.13 -4.62 0.04"}}, "notes": ["SiH2I2* has no energy, as it relaxed to SiH* + H* + 2 I*.", "SiHI2* has no energy, as it relaxed to SiH* + 2 I*."], "doubts": ["Some of these results are doubtful; see the notes after them."], "notes_on_the_results": {"doubts": ["On PET-MAD the molecule broke as it landed in 89 of 112 tries, so it probably also has a faster way to split than this one."]}, "run_times": ["a search for a fragment's poses with the learned potential PET-MAD (71 atoms): 465 s on 16 vCPUs (Intel Xeon).", "a search for a step's saddles with the learned potential PET-MAD (71 atoms): 2,159 s on 16 vCPUs (AMD EPYC).", "rev-vdW-DF2 search for a saddle and its ends in our DFT code, with the learned potential PET-MAD choosing the steps (71 atoms): 2,771 s on 16 vCPUs (Intel Xeon).", "rev-vdW-DF2 relaxation of a slab in our DFT code (66 atoms): 29 s on 16 vCPUs (AMD EPYC).", "rev-vdW-DF2 single point on a slab in our DFT code, with a search for lower electronic states, 3 runs (66 to 71 atoms): 27 to 1,197 s each on 16 vCPUs (AMD EPYC, Intel Xeon).", "r²SCAN+rVV10 single point on a slab in our DFT code, with a search for lower electronic states, 2 runs (66 to 71 atoms): 185 to 241 s each on 16 vCPUs (AMD EPYC, Intel Xeon).", "optB88-vdW single point on a slab in our DFT code, with a search for lower electronic states, 2 runs (66 to 71 atoms): 40 to 144 s each on 16 vCPUs (AMD EPYC, Intel Xeon).", "RPBE single point on a slab in our DFT code, with a search for lower electronic states, 2 runs (66 to 71 atoms): 35 to 55 s each on 16 vCPUs (AMD EPYC).", "searches for saddles and their ends with a learned potential, and not DFT (71 atoms): 20 s on one shared H100.", "rev-vdW-DF2 relaxation of a held top in our DFT code, with the learned potential PET-MAD choosing the steps (71 atoms): 126 s on 16 vCPUs (AMD EPYC).", "rev-vdW-DF2 force constants of an adsorbate by finite differences in our DFT code (71 atoms): 486 s on 16 vCPUs (AMD EPYC)."]}